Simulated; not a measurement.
{"formula": "GdFe2", "space_group": "Fd-3m", "property": "cell", "units": {"volume": "Å³ per atom", "a": "Å"}, "notes": ["A calculated cell leaves out zero-point and thermal expansion, unless its method names them.", "The starting structure is a calculated one from the Materials Project, with 6 atoms in the primitive cell.", "Each ground state has the lowest of a few collinear magnetic orders, which needn't be the real crystal's.", "A method without structure_from relaxed the crystal itself. Its time sums all of its runs on this crystal, with any search of magnetic orders. A method with structure_from starts from that ground state, whose runs its time leaves out, and so does one with relaxed_again_from, which then relaxes the crystal by its own method. Runs on elements and free atoms, which many crystals share, are mostly left out too. Machines differ, so like runs' times can differ severalfold. K-points are counted before symmetry."], "calculated": {"learned potentials": [{"method": "MACE-MPA-0 (a learned potential that was trained on PBE), at its own relaxed structure and not DFT's", "program": "UPET 0.3.1; MACE 0.3.16; ASE 3.30", "calculation": "a look by learned potentials", "values": {"volume": 16.26}, "vCPU_hours": 0.34, "longest_run": "The learned potentials MACE-MPA-0, PET-OMat and PET-OMATPES, relaxation in each (38 atoms): 49 s on 4 vCPUs (AMD EPYC)", "time_is_shared_with": ["PET-OMATPES", "PET-OMat"]}, {"method": "PET-OMat (a learned potential that was trained on PBE), at its own relaxed structure and not DFT's", "program": "UPET 0.3.1; MACE 0.3.16; ASE 3.30", "calculation": "a look by learned potentials", "values": {"volume": 15.9}, "vCPU_hours": 0.34, "longest_run": "The learned potentials MACE-MPA-0, PET-OMat and PET-OMATPES, relaxation in each (38 atoms): 49 s on 4 vCPUs (AMD EPYC)", "time_is_shared_with": ["PET-OMATPES", "MACE-MPA-0"]}, {"method": "PET-OMATPES (a learned potential that was trained on r²SCAN), at its own relaxed structure and not DFT's", "program": "UPET 0.3.1; MACE 0.3.16; ASE 3.30", "calculation": "a look by learned potentials", "values": {"volume": 16.7}, "vCPU_hours": 0.34, "longest_run": "The learned potentials MACE-MPA-0, PET-OMat and PET-OMATPES, relaxation in each (38 atoms): 49 s on 4 vCPUs (AMD EPYC)", "time_is_shared_with": ["PET-OMat", "MACE-MPA-0"]}], "the local density approximation": [{"method": "LDA", "program": "our DFT code", "values": {"volume": 14.33, "a": 7.006}, "magnetic_order": "ferrimagnetic", "vCPU_hours": 1.9, "longest_run": "Our DFT code, LDA single point (12 atoms, 216 k-points, spin-polarised, light settings): 2.1 min on 16 vCPUs (AMD EPYC)"}], "GGAs": [{"method": "AM05", "program": "VASP 6.6.1", "values": {"volume": 15.03, "a": 7.119}, "magnetic_order": "ferrimagnetic"}, {"method": "BLYP", "program": "our DFT code", "values": {"volume": 16.95, "a": 7.41}, "magnetic_order": "ferrimagnetic", "vCPU_hours": 0.93, "longest_run": "Our DFT code, BLYP single point (6 atoms, 7×7×7 k-mesh, spin-polarised, light settings): 1.7 min on 4 vCPUs (AMD EPYC)"}, {"method": "PBE", "program": "VASP 6.6.1", "values": {"volume": 16.29, "a": 7.312}, "magnetic_order": "ferrimagnetic"}, {"method": "PBE", "program": "our DFT code", "values": {"volume": 16.15, "a": 7.291}, "magnetic_order": "ferrimagnetic", "vCPU_hours": 1.9, "longest_run": "Our DFT code, PBE single point (12 atoms, 216 k-points, spin-polarised, light settings): 3.8 min on 16 vCPUs (Intel Xeon)"}, {"method": "PBEsol", "program": "our DFT code", "values": {"volume": 15.02, "a": 7.117}, "magnetic_order": "ferrimagnetic", "vCPU_hours": 1.3, "longest_run": "Our DFT code, PBEsol single point (12 atoms, 216 k-points, spin-polarised, light settings): 2.4 min on 4 vCPUs (AMD EPYC)"}, {"method": "PBEsol", "program": "VASP 6.6.1", "values": {"volume": 15.04, "a": 7.12}, "magnetic_order": "ferrimagnetic"}, {"method": "revPBE", "program": "our DFT code", "values": {"volume": 16.85, "a": 7.395}, "magnetic_order": "ferrimagnetic", "vCPU_hours": 1.0, "longest_run": "Our DFT code, revPBE single point (6 atoms, 7×7×7 k-mesh, spin-polarised, light settings): 2.3 min on 4 vCPUs (AMD EPYC)"}, {"method": "RPBE", "program": "our DFT code", "values": {"volume": 17.06, "a": 7.426}, "magnetic_order": "ferrimagnetic", "vCPU_hours": 1.2, "longest_run": "Our DFT code, RPBE single point (6 atoms, 7×7×7 k-mesh, spin-polarised, light settings): 3.7 min on 4 vCPUs (AMD EPYC)"}], "GGAs with dispersion forces": [{"method": "BEEF-vdW", "program": "VASP 6.6.1", "values": {"volume": 16.9, "a": 7.402}, "magnetic_order": "ferrimagnetic"}, {"method": "optB86b-vdW", "program": "VASP 6.6.1", "values": {"volume": 15.63, "a": 7.212}, "magnetic_order": "ferromagnetic"}, {"method": "optB88-vdW", "program": "VASP 6.6.1", "values": {"volume": 15.91, "a": 7.254}, "magnetic_order": "ferrimagnetic"}, {"method": "PBE+D3", "program": "our DFT code", "values": {"volume": 15.34, "a": 7.167}, "magnetic_order": "ferrimagnetic", "vCPU_hours": 1.5, "longest_run": "Our DFT code, PBE+D3 single point (12 atoms, 216 k-points, spin-polarised, light settings): 3.5 min on 4 vCPUs (AMD EPYC)"}, {"method": "rev-vdW-DF2", "program": "VASP 6.6.1", "values": {"volume": 15.68, "a": 7.219}, "magnetic_order": "ferrimagnetic"}, {"method": "revPBE+D3", "program": "our DFT code", "values": {"volume": 15.24, "a": 7.151}, "magnetic_order": "ferrimagnetic", "vCPU_hours": 1.5, "longest_run": "Our DFT code, revPBE+D3 single point (12 atoms, 216 k-points, spin-polarised, light settings): 2.8 min on 4 vCPUs (AMD EPYC)"}, {"method": "rVV10", "program": "VASP 6.6.1", "values": {"volume": 16.24, "a": 7.305}, "magnetic_order": "ferrimagnetic"}, {"method": "vdW-DF2", "program": "VASP 6.6.1", "values": {"volume": 17.55, "a": 7.496}, "magnetic_order": "ferrimagnetic"}, {"method": "vdW-DF3-opt2", "program": "VASP 6.6.1", "values": {"volume": 15.57, "a": 7.203}, "magnetic_order": "ferrimagnetic"}], "meta-GGAs": [{"method": "LAK", "program": "VASP 6.6.1", "values": {"volume": 18.31, "a": 7.603}, "magnetic_order": "ferrimagnetic"}, {"method": "r²SCAN", "program": "our DFT code", "values": {"volume": 16.77, "a": 7.383}, "magnetic_order": "ferrimagnetic", "vCPU_hours": 0.74, "longest_run": "Our DFT code, r²SCAN relaxation (12 atoms, 245 k-points, spin-polarised, 7 steps): 54 s on 16 vCPUs (AMD EPYC)"}, {"method": "r²SCAN", "program": "VASP 6.6.1", "values": {"volume": 16.76, "a": 7.381}, "magnetic_order": "ferrimagnetic"}, {"method": "r²SCAN+D3", "program": "our DFT code", "values": {"volume": 16.46, "a": 7.338}, "magnetic_order": "ferrimagnetic", "vCPU_hours": 0.75, "longest_run": "Our DFT code, r²SCAN+D3 single point (6 atoms, 7×7×7 k-mesh, spin-polarised, light settings): 65 s on 4 vCPUs (AMD EPYC)"}, {"method": "r²SCAN+D4", "program": "our DFT code", "values": {"volume": 16.61, "a": 7.36}, "magnetic_order": "ferrimagnetic", "vCPU_hours": 0.81, "longest_run": "Our DFT code, r²SCAN+D4 relaxation (12 atoms, 245 k-points, spin-polarised, 7 steps): 63 s on 16 vCPUs (AMD EPYC)"}, {"method": "r²SCAN+rVV10", "program": "our DFT code", "values": {"volume": 16.51, "a": 7.345}, "magnetic_order": "ferrimagnetic", "vCPU_hours": 1.1, "longest_run": "Our DFT code, r²SCAN+rVV10 single point (6 atoms, 7×7×7 k-mesh, spin-polarised, light settings): 2.1 min on 4 vCPUs (AMD EPYC)"}], "hybrid functionals": [{"method": "B3LYP", "program": "our DFT code", "values": {"volume": 17.74, "a": 7.522}, "magnetic_order": "ferrimagnetic", "vCPU_hours": 5.0, "longest_run": "Our DFT code, B3LYP relaxation (6 atoms, 5×5×5 k-mesh, spin-polarised, 5 steps): 4.4 min on 16 vCPUs (AMD EPYC)"}, {"method": "HSE06", "program": "our DFT code", "values": {"volume": 17.87, "a": 7.541}, "magnetic_order": "ferrimagnetic", "vCPU_hours": 3.3, "longest_run": "Our DFT code, HSE06 relaxation (6 atoms, 5×5×5 k-mesh, spin-polarised, 8 steps): 4.4 min on 16 vCPUs (AMD EPYC)"}, {"method": "HSE06+D3", "program": "our DFT code", "values": {"volume": 16.65, "a": 7.365}, "magnetic_order": "ferrimagnetic", "vCPU_hours": 3.0, "longest_run": "Our DFT code, HSE06+D3 relaxation (6 atoms, 5×5×5 k-mesh, spin-polarised, 4 steps): 2.3 min on 16 vCPUs (Intel Xeon)"}, {"method": "HSEsol", "program": "our DFT code", "values": {"volume": 16.87, "a": 7.398}, "magnetic_order": "ferrimagnetic", "vCPU_hours": 3.7, "longest_run": "Our DFT code, HSEsol relaxation (6 atoms, 5×5×5 k-mesh, spin-polarised, 4 steps): 6.0 min on 16 vCPUs (Intel Xeon)"}, {"method": "PBE0", "program": "our DFT code", "values": {"volume": 17.79, "a": 7.531}, "magnetic_order": "ferrimagnetic", "vCPU_hours": 4.5, "longest_run": "Our DFT code, PBE0 relaxation (6 atoms, 5×5×5 k-mesh, spin-polarised, 4 steps): 4.4 min on 16 vCPUs (AMD EPYC)"}, {"method": "r²SCAN0", "program": "our DFT code", "values": {"volume": 18.34, "a": 7.606}, "magnetic_order": "ferrimagnetic", "vCPU_hours": 6.1, "longest_run": "Our DFT code, r²SCAN0 relaxation (6 atoms, 5×5×5 k-mesh, spin-polarised, 2 steps): 5.0 min on 16 vCPUs (Intel Xeon)"}, {"method": "r²SCANh", "program": "our DFT code", "values": {"volume": 17.47, "a": 7.485}, "magnetic_order": "ferrimagnetic", "vCPU_hours": 4.2, "longest_run": "Our DFT code, r²SCANh relaxation (6 atoms, 5×5×5 k-mesh, spin-polarised, 4 steps): 3.7 min on 16 vCPUs (Intel Xeon)"}]}, "without_a_value": [{"methods": ["vdW-DF-cx in VASP"], "why": "It gave no result. The electrons settled in another state when the bands were calculated."}, {"methods": ["r²SCAN in ABINIT"], "why": "It gave no result. The electrons did not reach self-consistency."}, {"methods": ["PBE+U in our DFT code"], "why": "Our set-up doesn't run it: PBE+U's Hubbard U and elements' energies were fitted to oxides, and don't hold in an alloy."}, {"methods": ["SCAN in VASP"], "why": "Our set-up doesn't run it."}, {"methods": ["revTPSS in VASP"], "why": "Our set-up doesn't run it."}, {"methods": ["MS2 in VASP"], "why": "Our set-up doesn't run it."}, {"methods": ["r²SCAN-L in VASP"], "why": "Our set-up doesn't run it."}, {"methods": ["OFR2 in VASP"], "why": "Our set-up doesn't run it."}]}